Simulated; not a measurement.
{"formula": "Ba2PbO4", "space_group": "I4/mmm", "property": "elastic stiffness", "method": {"name": "r²SCAN, from the stresses under strains of about 1% with the atoms relaxed, at 0 K", "program": "dft", "known_error": "In our tests of r²SCAN on semiconductors and insulators without moments, the bulk modulus was typically 6% from the measured one (167 crystals), and the shear modulus 4%, mostly too high (57)."}, "notes": ["The constants are the independent ones, in Voigt's notation, with x along a and y in the plane of a and b.", "The first three moduli are a polycrystal's, as Hill's means of Reuss's and Voigt's bounds, and they give the sound speeds and the Debye temperature. The hydrostatic bulk modulus is a single crystal's, in the limit of zero pressure. The minimum conductivity is Cahill's estimate of what vibrations alone would carry in the same solid fully disordered, at high temperature, and isn't the crystal's.", "An elastically stable crystal can still have unstable vibrations.", "The values leave out spin–orbit coupling.", "The remaining notes are on the crystal's structure and ground state.", "The gap in r²SCAN is typically 20 to 30% too narrow, by our tests."], "caution": "The crystal's structure or ground state is in some doubt; see the notes after the results.", "structure": {"cell": {"a": 4.328, "c": 13.273}, "sites": [["Ba", "4e", 0, 0, 0.3555], ["Pb", "2a", 0, 0, 0], ["O", "4c", 0, 0.5, 0], ["O", "4e", 0, 0, 0.1625]], "relaxed_in": "r²SCAN", "starting_structure": "a measured one from the Crystallography Open Database"}, "values": {"bulk_modulus_GPa": 97.3, "shear_modulus_GPa": 47.5, "young_modulus_GPa": 123, "poisson_ratio": 0.29, "elastically_stable": true, "elastic_constants_GPa": {"C11": 170, "C12": 42.2, "C13": 67.5, "C33": 189, "C44": 40.3, "C66": 44.2}, "density_g_per_cm3": 7.29, "hydrostatic_bulk_modulus_GPa": 96.6, "bulk_modulus_bounds_GPa": [96.6, 98.0], "shear_modulus_bounds_GPa": [46.7, 48.3], "universal_anisotropy_index": 0.18, "bulk_over_shear_modulus": 2.05, "young_moduli_along_x_y_z_GPa": [143, 143, 146], "linear_compressibilities_along_x_y_z_per_TPa": [3.93, 3.93, 2.49], "longitudinal_sound_speed_km_per_s": 4.69, "transverse_sound_speed_km_per_s": 2.55, "mean_sound_speed_km_per_s": 2.85, "debye_temperature_K": 325, "minimum_lattice_thermal_conductivity_W_per_m_K": 0.8}, "measured": ["Measured: density 7.34 g/cm³ (tetragonal)."], "ground_state": {"method": "r²SCAN", "program": "dft", "energy_above_hull_meV_per_atom": 0, "magnetic_order": "none"}, "notes_on_the_results": {"notes": ["The remaining notes are on the crystal's structure and ground state.", "Learned potentials relaxed some other structures of this formula and put them higher, and DFT didn't calculate them, so one may still be lower."]}, "run_times": {"this_property": ["r²SCAN relaxation in a fixed cell for the elastic constants, 5 runs (7 atoms, 147 k-points): from 8 s (1 step) to 21 s (5 steps) on 4 vCPUs (AMD EPYC), summing to 76 s."]}}